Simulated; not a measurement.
{"property": "XPS core-level shifts at a defect", "host": "zinc-blende InP", "formula": "InP", "space_group": "F-43m", "defect": "Se on a site of P", "symbol": "Se_P(+1)", "charge": 1, "series": ["Core-level shifts of the host's atoms around a guest on a site of P in zinc-blende InP"], "method": "Every value is calculated by DFT, and not measured, in the plane-wave PAW program VASP 6.6.1. The cell has 216 sites, on a lattice from r²SCAN in our DFT code, with one mean-value k-point, a cutoff of 320 eV and the PAW files In, P_GW and Se_GW. The In that gets a hole has In_d instead, whose d shell is in the valence, both with the hole and without, but not in the relaxation or the table of atoms. The start is the lowest state of this charge in an earlier search of many sites, shapes and spins, in r²SCAN and HSE06. Its relaxation is in the meta-GGA r²SCAN, as a closed shell. That state's bonds, charges and core levels are used to choose at most three atoms, within 5.5 Å of the defect. On that structure, r²SCAN, the screened hybrid HSE06 and the GGA PBEsol give each one's binding energy as the difference of two total energies (ΔSCF), without and with a whole core hole. Its electron leaves the cell, the valence electrons relax, and the atoms and the other core electrons are held. The hole has no spin, and there is no spin–orbit coupling. Such an energy holds a constant of the PAW file, so only its shift is given, from a reference in the same supercell. Our own code aligns each cell with the perfect one by its far atoms' core levels, and takes out the potential of a charged defect's images, as Kumagai and Oba's point charges (Phys. Rev. B 89, 195205) in the crystal's calculated static permittivity. Bader charges are from critic2, with the smooth valence density summed in the whole density's basins, so they can differ from all-electron ones. The warm-ups start from neutral atoms' density, which in a charged cell draws a harmless warning from VASP's mixer (BRMIX).", "definitions": "A positive shift is to a higher binding energy. It's that between two peaks of one sample, with one Fermi level, in the limit of few defects. A defect that moves the Fermi level also moves all the peaks together, which isn't counted. A charged defect's own potential is counted, with no screening by free carriers or by a nearby defect of the other sign. The initial-state part is from the Kohn–Sham core level in the ground state, and the screening part is the rest, which is negative where the electrons screen the hole better than at the reference. The final state is the one that an SCF with a closed shell reached, and there are no satellites, widths or intensities. Few atoms lie beside a dilute defect, so a shift doesn't show that its peak could be seen. A small v is a vacancy.", "lab_check": "This method missed its lab check, whose mark was a mean miss of 25%. On 36 shifts of a host's atom with one or two known bonds changed, r²SCAN's mean miss was 0.63 eV, or 56% of the measured shifts' mean size (59% in HSE06 and 52% in PBEsol). Of the 34 that were measured at 0.3 eV or more, it gave 33 the right sign and 1 almost no shift, but it gave the smaller shift of Si–H in silicon the wrong sign. All are lines of O, C, Si, Ge or As, so no metal's line was checked, and none was measured at a lone defect in a bulk crystal. They are of the same bond at a surface, at an interface or in a film, where its strain, screening and charge differ. Our shift was too large in 13 of the 14 where our defect was charged (mostly O–H), and too small in 15 of the 22 where it was neutral. On 6 shifts between two forms of a guest, mostly in heavily doped or implanted samples, r²SCAN's mean miss was 2.55 eV (89%), with every sign right. Most of that miss is from two shifts in SiO₂ between forms of opposite charge, which it made about 2.5 times too large.", "known_error": "In our tests in r²SCAN, a cell about twice as large moved 35 shifts at 16 charged defects by a mean 0.02 eV (1.5% of their mean size) and at most 0.08, and 12 shifts at 6 neutral ones by a mean 0.04 eV (6%) and at most 0.15, at a deep defect in silicon. A cutoff of 600 eV with harder PAW files for the light elements moved 20 shifts by a mean 0.01 eV (0.7%). Like atoms' core levels in the perfect cells differ by up to 0.04 eV, and mostly by under 0.01, so a shift of under 0.1 eV means little. Searching 61 defects again, with three times the random moves, found a lower state at 7 of their 183 stable charges (4%).", "notes": ["Se's own line isn't given, as this defect is the reference for Se's other forms in this crystal.", "With one k-point, atoms that should be alike beside a deep defect in silicon can differ in their places and shifts, and the most shifted of them is the one given. This host's narrow gap probably gives it the same error.", "In our tests on a few gas molecules, the frozen core of this PAW file for P made P 2p shifts about 8% larger than all-electron ΔSCF's in PySCF."], "lines": [{"line": "In 3d", "atom": "In4", "which": "the In whose bonds the defect changes most, or one of several such, which is on or near a site of its own, 2.7 Å from the nearest part of the defect", "neighbours_in_r²SCAN": "3 P at 2.53 Å and 1 Se at 2.72 Å", "Bader_charge_in_r²SCAN_e": 0.85, "against": "the line of In in the perfect crystal", "shift_eV": {"r²SCAN": 0.54, "HSE06": 0.55, "PBEsol": 0.48}, "agreement_between_methods": "The three methods agree on the sign. They span 0.07 eV, or 13% of their mean size.", "parts_in_r²SCAN_eV": {"initial_state": 0.5, "screening": 0.04}, "alignment_and_images_included_in_r²SCAN_eV": 0.17, "reference_sites_in_r²SCAN": [{"neighbours": "4 P at 2.56 Å", "Bader_charge_e": 0.82}]}, {"line": "P 2p", "atom": "P7", "which": "of the P at and around the defect, the one with the largest initial-state shift, which is on or near a site of its own, 4.2 Å from the nearest part of the defect", "neighbours_in_r²SCAN": "4 In at 2.53 to 2.57 Å", "Bader_charge_in_r²SCAN_e": -0.82, "against": "the line of P in the perfect crystal", "shift_eV": {"r²SCAN": 0.28, "HSE06": 0.29, "PBEsol": 0.27}, "agreement_between_methods": "The three methods agree on the sign. They span 0.02 eV, or 7% of their mean size.", "parts_in_r²SCAN_eV": {"initial_state": 0.29, "screening": -0.01}, "alignment_and_images_included_in_r²SCAN_eV": 0.17, "reference_sites_in_r²SCAN": [{"neighbours": "4 In at 2.56 Å", "Bader_charge_e": -0.82}]}], "structure_in_r²SCAN": {"shape": "One Se lies on a 4-fold site of P, with 4 In at 2.72 to 2.73 Å.", "largest_force_eV_per_Å": 0.02, "triplet_above_the_closed_shell_at_this_structure_and_k_point_eV": 1.69, "nearest_and_most_shifted_atoms": {"columns": "atom, x, y and z (Å from the defect's middle), Bader charge (e), and initial-state shift (eV; In 3d and P 2p) from its own site in the perfect crystal, or for one of the defect's own atoms from its reference. The initial-state shifts of In are rough here, with the d shell frozen, which has moved them by up to 0.6 eV, or more than their size", "rows": ["Se1 0.000 0.000 0.000 -0.77 –", "In2 1.567 -1.573 1.573 +0.85 +0.58", "In3 -1.575 -1.574 -1.569 +0.85 +0.58", "In4 -1.576 1.569 1.575 +0.85 +0.58", "In5 1.577 1.575 -1.576 +0.85 +0.58", "P6 -0.019 2.967 -2.967 -0.82 +0.28", "P7 0.015 2.965 2.970 -0.82 +0.29", "P8 2.965 0.013 2.970 -0.82 +0.28", "P9 0.015 -2.970 -2.965 -0.82 +0.28", "P10 2.968 2.967 0.020 -0.82 +0.28", "P11 2.965 -2.970 -0.014 -0.82 +0.28", "P12 2.968 -0.020 -2.967 -0.82 +0.28", "P13 -2.970 2.966 -0.015 -0.82 +0.28", "P14 -2.970 0.015 -2.966 -0.82 +0.28", "P15 -2.969 -0.019 2.969 -0.81 +0.28", "P16 -2.969 -2.970 0.019 -0.81 +0.28"]}, "primitive_cell_Å": ["2.9534 -2.9534 0.0000", "-2.9534 0.0000 -2.9533", "2.9534 2.9534 0.0000"], "supercell_matrix": [[-3, -6, -3], [-3, 0, 3], [-3, 0, -3]], "nearest_image_Å": 17.7}, "run_times": ["r²SCAN relaxation in VASP, with core levels and a triplet's single point (216 atoms): 1,440 s on 16 vCPUs (Intel Xeon).", "r²SCAN relaxation of the perfect cell in VASP, with core levels (216 atoms): 286 s on 16 vCPUs (Intel Xeon).", "r²SCAN single point in VASP, and its Bader charges in critic2, 2 runs (216 atoms): 446 to 560 s each on 16 vCPUs (AMD EPYC, Intel Xeon).", "r²SCAN single points without a core hole and with each, in VASP, from a semilocal warm-up, 4 runs (216 atoms): 722 to 1,110 s each on 16 vCPUs (AMD EPYC, Intel Xeon).", "HSE06 single point without a core hole, in VASP, from a semilocal warm-up, 4 runs (216 atoms): 1,799 to 2,908 s each on 16 vCPUs (AMD EPYC).", "HSE06 single point with a core hole, in VASP, from a semilocal warm-up, 4 runs (216 atoms): 2,121 to 2,738 s each on 16 vCPUs (AMD EPYC).", "PBEsol single points without a core hole and with each, in VASP, from a semilocal warm-up, 4 runs (216 atoms): 291 to 674 s each on 16 vCPUs (AMD EPYC).", "PBEsol single point without a core hole, in VASP, from a semilocal warm-up (216 atoms): 126 s on 16 vCPUs (Intel Xeon)."]}